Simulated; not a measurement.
{"formula": "LaCo5", "space_group": "P6/mmm", "property": "electric field gradients and quadrupole couplings", "method": {"name": "r²SCAN", "program": "dft", "known_error": "In our tests on 74 crystals, none a known magnet or with a U, 83 quadrupole couplings lay typically 10% from the measured ones, but small ones can be far off, and in four salts with nearly degenerate d orbitals Fe's Mössbauer splittings were mostly 1.6 to 3 times too large."}, "notes": ["The gradients are for atoms at rest. Vzz is the tensor's principal value of largest size. A coupling is the size of eQVzz/h, for the isotope's tabulated quadrupole moment Q (Stone, IAEA, INDC(NDS)-0833, 2021). A site's number counts its element's sites in the structure's order.", "The remaining notes are on the crystal's structure and ground state.", "r²SCAN puts the magnetic metals Cr, Fe and Co too low in energy beside many of their compounds, so one that has been made can seem unstable, most of all where that element is among its competing phases.", "r²SCAN can give a metal moments that are too large, or that the real one lacks, and can choose the wrong order."], "caution": "Some of these results are doubtful; see the notes after them.", "structure": {"cell": {"a": 5.145, "c": 3.861}, "sites": [["La", "1a", 0, 0, 0], ["Co", "2c", "1/3", "2/3", 0], ["Co", "3g", 0.5, 0, 0.5]], "relaxed_in": "r²SCAN", "starting_structure": "a measured one from the Crystallography Open Database"}, "values": {"sites": {"La": {"Vzz_1e21_V_per_m2": 12.8, "asymmetry": 0.14, "isotope": "139La", "quadrupole_coupling_size_MHz": 63.6, "highest_NQR_line_MHz": 13.6}, "Co1": {"Vzz_1e21_V_per_m2": 3.74, "asymmetry": 0.6, "Vzz_axis": "at right angles to c", "isotope": "59Co", "quadrupole_coupling_size_MHz": 38.0, "highest_NQR_line_MHz": 7.83}, "Co2": {"Vzz_1e21_V_per_m2": -5.03, "asymmetry": 0.31, "Vzz_axis": "at right angles to c", "isotope": "59Co", "quadrupole_coupling_size_MHz": 51.1, "highest_NQR_line_MHz": 10.8}}}, "ground_state": {"method": "r²SCAN", "program": "dft", "energy_above_hull_meV_per_atom": 66, "magnetic_order": "ferromagnetic"}, "notes_on_the_results": {"notes": ["By Löwdin's projections, Co1's d orbitals hold 7.74 electrons, and dxy + dx²−y² − (dxz + dyz)/2 − dz² is +0.07, with z along the axis of Vzz; Co2's d orbitals hold 7.75 electrons, and dxy + dx²−y² − (dxz + dyz)/2 − dz² is +0.02, with z along the axis of Vzz. These counts move charge from anions to cations, so they compare only between sites with like neighbours, and to about 0.03 electron. A positive imbalance makes Vzz more positive, but uneven p orbitals, which aren't counted, often outweigh it.", "At La, a coarser mesh of k-points may change the gradient by up to a quarter, or by 0.04 × 10²¹ V/m² where it is small.", "The gradients are those of the magnetic state, whose order, uneven filling of the orbitals or slight distortion can give a site a gradient or an asymmetry that the structure's symmetry forbids. Where it makes a site's atoms differ, the largest is given. Vzz runs from −5.03 to +4.15 at Co2. An NQR line leaves out the hyperfine field of that order, which would split it.", "The remaining notes are on the crystal's structure and ground state.", "In its magnetic order, a distortion strains the crystal by up to 2.2% and shifts atoms by up to 0.07 Å, which is averaged out in the structure that is given.", "The search for the ground state has two passes, and its times and messages cover both. That descent is used where it ends clearly lower. The competing phases had no such descent, so a magnetic one may have a lower state too, which would raise the crystal against it.", "The filling of the orbitals can lower the symmetry, and so split sites and k-points that would be equivalent. The space group, polarity and names of k-points here are those of the structure with any slight distortion averaged out. To within 0.01 Å, the relaxed atoms themselves have the space group Cmmm."]}, "run_times": {"this_property": ["r²SCAN single point with electric field gradients, 2 runs (6 atoms, spin-polarised): 3.0 min (2,160 k-points) and 8.5 min (4,608 k-points) on 4 vCPUs (Intel Xeon).", "r²SCAN single point (6 atoms, 960 k-points, spin-polarised): 4.9 min on 4 vCPUs (Intel Xeon).", "Together these used 65 vCPU-minutes."]}}